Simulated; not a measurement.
{"formula": "SrPdCuSbAs", "space_group": "P4/nmm", "property": "Bader charges", "method": {"name": "r²SCAN, with Bader's analysis of the density", "program": "our DFT code", "known_error": "In our tests on over 100 crystals, our DFT code's and VASP's mean charges of an element differed by 0.01 e in the median, and by about 0.3 e at most, in perchlorates, where our DFT code's match a calculation with all the electrons."}, "notes": ["A Bader charge is not an oxidation state: in a salt it's usually smaller, and in an alloy it also counts how the atoms share the space.", "Our own script averages the atoms' charges, and gives any maximum of the density on a bond between two like atoms of a non-metal or metalloid to those atoms.", "Electrons between the atoms, as in an electride, count as an atom's unless the density has a maximum there.", "The values leave out spin–orbit coupling."], "structure": {"origin_choice": 2, "cell": {"a": 4.515, "c": 10.458}, "sites": [["Sr", "2c", 0.25, 0.25, 0.262], ["Pd", "2c", 0.25, 0.25, 0.6097], ["Cu", "2a", 0.75, 0.25, 0], ["Sb", "2c", 0.25, 0.25, 0.8659], ["As", "2b", 0.75, 0.25, 0.5]], "relaxed_in": "r²SCAN", "starting_structure": "a calculated one from the Open Quantum Materials Database"}, "values": {"mean_charges_e": {"Sr": 1.43, "Pd": -0.5, "Cu": -0.06, "Sb": -0.6, "As": -0.27}, "mean_basin_volumes_Å3": {"Sr": 18.9, "Pd": 20.4, "Cu": 16.8, "Sb": 30.0, "As": 20.5}}, "ground_state": {"method": "r²SCAN", "program": "our DFT code", "energy_above_hull_meV_per_atom": 45, "magnetic_order": "none"}, "run_times": {"this_property": ["Our DFT code, r²SCAN single point with Bader charges (10 atoms, 432 k-points): 57 s on 4 vCPUs (Intel Xeon)."]}}